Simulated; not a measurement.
{"formula": "Na2CeSc2Se6", "space_group": "C2/m", "property": "refractive index and optical absorption", "method": {"name": "r²SCAN+rVV10 by independent particles, moved to HSE06's gap, without excitons, local fields, phonons or spin–orbit coupling", "program": "dft", "known_error": "In our tests on 54 crystals with direct gaps over 1.2 eV, it missed the refractive index measured below the gap by 3% on average, while Abbe numbers were about a quarter too high, and absorption near the edge was often only half the measured."}, "notes": ["r²SCAN+rVV10 misplaces the f levels of Ce, so the transitions from or to them are unreliable.", "The onsets share the error of HSE06's gap. In our three tests on gaps that end in an empty f level, HSE06 without spin–orbit coupling lay 0 to 1.1 eV above the measured optical gap.", "The remaining notes are on the crystal's structure and ground state.", "r²SCAN leaves the 4f electron of trivalent Ce at the Fermi level, which can make an insulator a metal. A partly filled 4f shell has several states in r²SCAN, and a calculation can end in one that is up to 0.1 eV per atom above the lowest."], "caution": "Some of these results are doubtful; see the notes after them.", "structure": {"cell": {"a": 6.859, "b": 11.978, "c": 7.225, "beta": 108.27}, "sites": [["Na", "4g", 0, 0.1638, 0], ["Ce", "2c", 0, 0, 0.5], ["Sc", "4h", 0, 0.333, 0.5], ["Se", "4i", 0.2732, 0, 0.276], ["Se", "8j", 0.2454, 0.1731, 0.7234]], "relaxed_in": "r²SCAN+rVV10", "starting_structure": "a calculated one from the Alexandria database"}, "values": {"refractive_index_at_long_wavelengths": 2.53, "electronic_permittivity": 6.43, "refractive_index_at_589_nm": 2.91, "refractive_index_at_589_nm_by_polarisation": {"perpendicular to the ab plane": 2.52, "along b": 3.08, "along a": 3.09}, "birefringence_at_long_wavelengths": 0.311, "birefringence_at_589_nm": 0.573, "abbe_number": null, "onset_of_direct_absorption_at_1_per_μm_eV": 2.29, "onset_above_band_gap_eV": 0.36, "onset_of_direct_absorption_at_10_per_μm_eV": 2.54, "direct_absorption_at_589_nm_per_μm": 0.12, "efficiency_of_an_ideal_solar_cell_0.5_μm_thick_by_direct_absorption_percent": 14.9}, "ground_state": {"method": "r²SCAN+rVV10", "program": "dft", "energy_above_hull_meV_per_atom": 55, "magnetic_order": "none"}, "notes_on_the_results": {"notes": ["Every transition is moved up by 0.97 eV, which makes the least direct gap 2.03 eV, as in HSE06. The band gap in HSE06 is 1.92 eV, and without phonons nothing is absorbed between the two.", "The transition across r²SCAN+rVV10's least direct gap, at Γ, is forbidden or nearly so: its Kane energy 2|p|²/m is under 0.01 eV. The first transition at that point whose mean Kane energy is 1 eV or more lies 1.76 eV higher.", "The polarisations' onsets lie close together: their spread, from where one reaches 1 per μm to where all do, is 0.06 eV.", "Up to 9 eV, the mean ε₂, smoothed by 0.1 eV, has peaks of 4.8 at 2.7 eV, 9.9 at 4.0 eV, 8.3 at 6.0 eV and 5.9 at 7.9 eV.", "Light of 589 nm lies above the direct gap, so the index there is the real part of a complex one, which we haven't tested and which can change fast with the wavelength. The mean index rises by 0.6653 from 656 to 486 nm, for an Abbe number of 2.9, which doesn't count, since the crystal absorbs at or near those wavelengths.", "Sunlight (AM1.5G) offers 16.4 mA/cm² above the band gap of 1.92 eV, of which a film 500 nm thick on a mirror, with no reflection at its front, absorbs 10.0 by direct transitions. With only the radiative loss of a perfect absorber with that gap, a film's efficiency would be 14.9%.", "Spin–orbit coupling, which is left out, narrows the least direct gap by 0.19 eV, and may move the onsets by as much. The absorption at 589 nm could then be much stronger.", "The remaining notes are on the crystal's structure and ground state.", "At its size, the gap in r²SCAN+rVV10 is typically 20 to 40% too narrow, by our tests, and can be under half the real one.", "Its Ce comes out tetravalent, with no moment, which is doubtful in a compound without N, O, F or Cl: in our tests Ce was trivalent in all 30 such compounds that had a gap and a measured structure, though most of their formulas ask for that. So the real crystal, if it exists, may have moments on Ce, and then a narrower gap or none, whatever the method's usual error."]}, "run_times": {"this_property": ["HSE06 single point (11 atoms, 4×4×4 k-mesh): 3.2 min on 16 vCPUs (Intel Xeon).", "r²SCAN+rVV10 single point with independent-particle optics (11 atoms, 4×4×4 k-mesh, 148 bands, k·p interpolation between the k-points): 2.9 min on 4 vCPUs (Intel Xeon).", "r²SCAN+rVV10 single point with independent-particle optics (11 atoms, 4×4×4 k-mesh, 1 k-point for the optics, 39 empty bands): 79 s on 4 vCPUs (Intel Xeon).", "Together these used 68 vCPU-minutes."]}}